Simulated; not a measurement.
{"formula": "Y6SbSe5", "space_group": "C2/m", "property": "orbital make-up of the electronic states", "method": {"name": "r²SCAN+rVV10, with Löwdin's projections of the states", "program": "our DFT code", "known_error": "In our tests on 61 crystals, our DFT code and VASP agreed within 0.05 eV on a centre and 1 point on a share nine times in ten, but another choice of orbitals often changes a share by 10 to 60% of itself, and typically moves a centre by 0.1 eV, or by 0.3 for an early metal's d and 0.7 for a metal's p."}, "notes": ["Our DFT code projects the states on free atoms' orbitals, made orthogonal by Löwdin's method, and our own script averages over energy, so counts and shares are approximate.", "A shell's centre is the mean energy of the middle 80% of its filled states, over all its element's atoms, and its marks are the means around their 10% and 90% points. Its count includes its share of the bonds, so a formally empty shell has one too.", "Energies are from the Fermi level, and states are counted down to −17 eV. A shell may have gaps between its marks, so its centre is a mean and needn't be a level. Weight in a distant band can pull a mark far out, and the centre too.", "Densities of states are of both spins, and are converged to about 5%, except beside narrow peaks and in dips. Those at the Fermi level are averaged over about 0.1 eV, so beside a steep edge they take in its tail.", "The rest of the states lies in shells that aren't named, such as most elements' outer s, or in no orbital, as between the atoms. Most metals' empty p shells aren't projected on, so their neighbours' counts and shares take in part of that weight.", "The d shell of Y is wide enough to take in part of the neighbours' states, so its weight in the filled states and at the Fermi level can be too high.", "These states are calculated without spin–orbit coupling, which would split Sb 5p and Se 4p."], "structure": {"cell": {"a": 7.124, "b": 12.336, "c": 7.135, "beta": 109.5}, "sites": [["Y", "4i", 0.2551, 0, 0.7417], ["Y", "8j", 0.2424, 0.3297, 0.7381], ["Sb", "2a", 0, 0, 0], ["Se", "2d", 0, 0.5, 0.5], ["Se", "4g", 0, 0.3324, 0], ["Se", "4h", 0, 0.1631, 0.5]], "relaxed_in": "r²SCAN+rVV10", "starting_structure": "a calculated one from the Alexandria database"}, "values": {"filled_shells": {"Y 4d": {"electrons_per_atom": 2.2, "centre_eV": null, "lower_mark_eV": null, "upper_mark_eV": -0.3}, "Sb 5s": {"electrons_per_atom": 1.5, "centre_eV": -10.26, "lower_mark_eV": -10.3, "upper_mark_eV": -9.3}, "Sb 5p": {"electrons_per_atom": 3.9, "centre_eV": -3.13, "lower_mark_eV": -5.0, "upper_mark_eV": -2.5}, "Se 4p": {"electrons_per_atom": 4.6, "centre_eV": -5.23, "lower_mark_eV": -6.3, "upper_mark_eV": -4.2}}, "states_at_the_fermi_level_per_eV_per_atom": 0.43, "mean_states_per_eV_per_atom_in_ranges_from_the_fermi_level": {"−1.5 to 0 eV": 0.26, "−0.3 to 0 eV": 0.39, "0 to 0.3 eV": 0.45, "0 to 1.5 eV": 0.67}, "shares_at_the_fermi_level_percent": {"Y 4d": 83, "Se 4p": 6, "Sb 5p": 3, "the rest": 8}, "states_at_the_fermi_level_per_eV_per_atom_of_its_element": {"Y 4d": 0.72, "Sb 5s": 0.004, "Sb 5p": 0.13, "Se 4p": 0.066}}, "ground_state": {"method": "r²SCAN+rVV10", "program": "our DFT code", "energy_above_hull_meV_per_atom": 5, "magnetic_order": "none"}, "notes_on_the_results": {"notes": ["Part of Y 4d lies far down, among the s bands, which pull its lower mark down to −10.3 eV, and can pull its centre too, which comes out at −3.73 eV, so neither is given as a value.", "Within 1.5 eV of the Fermi level the density of states, per eV and atom and averaged over about 0.1 eV, is highest (0.96) at +1.40 eV. Within 1.5 eV of the Fermi level it is lowest (0.10) at the lower end of that range."]}, "run_times": {"this_property": ["Our DFT code, r²SCAN+rVV10 single point with density of states (12 atoms, 6×6×6 k-mesh, 1,210-point k-mesh for the density of states): 59 s on 16 vCPUs (AMD EPYC)."]}}